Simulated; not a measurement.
{"what": "the Si 2p and N 1s XPS lines at a defect", "defect": "a dangling bond on Ga, backed by three N", "passivant": "Si in place of the Ga", "place": "0.8 Å into the GaN from interface 1, the Ga face, (0001), of GaN under Al₂SiO₅", "stack": "Al₂SiO₅ on GaN(0001)", "series": ["XPS lines: one dangling bond's passivants (at H165, a dangling bond on Ga, backed by three N) in a stack of Al₂SiO₅ on GaN(0001), by the passivant"], "model": "The clean cell has 275 atoms and is 11.5 × 11.5 Å in the plane. It repeats 13 Å of GaN and 11 Å of amorphous Al₂SiO₅, with no vacuum. The cell is a periodic stack of 13 Å of GaN(0001), at its own r²SCAN lattice in the plane, and 11 Å of amorphous Al₂SiO₅, of about 2.8 g/cm³. The channel's two faces have 14 Ga–O, 7 N–Al, 5 N–Si, 3 N–H and 1 Ga–H bonds. The film has just enough oxygen to close every shell. The learned potentials NEP89 and PET-MAD melted the film and cooled it over about 110 ps, with restraints that kept the faces' chosen bonds, the layers and a small dipole, and kept it from crystallising. It was chosen from several such quenches for a clean gap and a weak field in the channel, in r²SCAN. r²SCAN made and undid 12 defects in it, to let it settle, and relaxed its atoms and its period. A real interface has many local structures, and this is only one model.", "method": "XPS binding energies by ΔSCF in VASP 6.6.1, with plane waves to 420 eV and PAW potentials, in the screened hybrid HSE06, the meta-GGA r²SCAN and the GGA PBEsol, each self-consistent. A binding energy is the total energy with one core electron taken from one atom, less the ground state's, with the atoms held. The valence electrons relax about the hole. The hole is spherical and has no spin, and the other core electrons are frozen, so there are no multiplets, spin–orbit splittings, satellites or widths. The structures were relaxed beforehand in our DFT code's HSE06. The runs have the one k-point (¼, ¼, ¼). The electron leaves the cell, and the hole's periodic images are removed by this study's own solution of Komsa and Pasquarello's model, with the layers' calculated optical permittivities. That leaves a lone hole at its nearest interface, with the thick layer on each side going on for ever, and with any layer of under 8.5 Å between them as it is. No layer has free carriers. The defect has the lowest form that a search found near its site, from starts that were built by rule or proposed by learned potentials. It's named as it was built, and its bonds show what it became. Only a few of the added and near atoms have a hole. Most near ones were picked for a bond to an added atom or for the largest change of their potential in our DFT code, so they aren't typical. Each charge has the spin that a search for lower electronic states found in our DFT code, and keeps it with the hole. Of the charges that stayed at the defect, those given are up to three that HSE06 has lowest as the Fermi level crosses the gap of GaN, with the one at its top, and the neutral one of a bare O vacancy. None under −4 was tried, and those over +4 only for some impurities and added protons. The defect's own images are removed by that model too, with static permittivities, and its cell is lined up with the clean stack at the far atoms. The PAW files are Al_GW, Ga_d, H, N, O and Si_GW. VASP's warning from BRMIX comes once, as a charged cell's run starts from neutral atoms' densities, and is harmless there. Where mixing didn't settle, a run went on by direct minimisation, and any error from FEXCP is that first try's.", "known_errors": "Against measurements, this study's HSE06 values (r²SCAN's at metals) were off on average by 0.32 eV (28.4%) in 55 shifts of atoms at interfaces or defects (with the right sign in 50 of the 51 of 0.3 eV or more), 0.33 eV (12.1%) in 16 shifts between layers (with the right sign in 16 of the 16 of 0.3 eV or more) and 0.42 eV (42% of a typical shift of 1 eV) in 38 lines counted from another element's or from a metal's Fermi level. Our marks are 25% with nine right signs in ten for each of the first two groups, and 0.5 eV for the third. By those, the first misses. Without GeO₂'s values, whose miss led us to change Ge's PAW file, the first group was 0.29 eV (26.6%) off, and the first misses. 49 more measured values have no calculated one. A measured peak's assignment to a bonding is itself often inferred, and some were measured on another shell, as Ga's and Ge's 3d. Of the shifts in the first two groups, Si's 36 were 0.20 eV (10.8%) off. As a test of the frozen core, HSE06's shifts between gas molecules were set against all-electron ΔSCF in PySCF: Si 2p was, on average over 5 shifts, 0.26 eV (12%) too large; N 1s was, on average over 5 shifts, 0.07 eV (2%) off. In r²SCAN, a cell of twice the area moved six shifts in three clean stacks by up to 0.04 eV (4% of a shift of 1 eV), and a 4 × 4 mesh of k-points by up to 0.01. A shift between two layers includes this model's interface dipole. Its error can only be judged from the band offsets, which have the functional's own error too. Over this study's defects the size checks average 0.02, 0.03 and 0.07 eV at charges 0, ±1 and ±2 (about 9, 3 and 6% of the initial-state changes), though far-reaching forms have none. At ±3 and ±4, where few have one, the correction for the defect's images averages 0.4 eV (25%). No higher charge has one, so those are the least sure. ", "notes": ["An unpaired electron splits the lines of the atoms that it lies on, and the values are of the mean.", "No value is given where it wasn't run, as r²SCAN's hole had drawn electrons into an empty level. That is so in HSE06 for Si276 in charge +1.", "No value is given where the hole pulls an empty level under the filled ones, and draws electrons into it, which sudden photoemission need not do. That is so in r²SCAN and PBEsol for Si276 in charge +1."], "conventions": "A shift is positive where the binding energy is higher, and counts from a layer's mean line in the clean stack: Si 2p from that of the amorphous Al₂SiO₅ and N 1s from that of the GaN. A mean line is that of the layer's regular inner atoms, with their mean initial state and the mean screening of up to three of them. A shift's initial-state part is that of the core's Kohn–Sham level in the ground state, and its final-state part is the rest, which comes from how the hole is screened. Each binding energy is calculated as a difference from the same line in a gas, and put on an absolute scale by the measured Si 2p at 107.3 eV in SiH₄ (as given in Ozaki, arXiv:1607.05544, 2016) and N 1s at 405.56 eV in NH₃ (as given in Huang, J. Chem. Theory Comput., 20, 7990, 2024). A shift uses no measured value. The valence edge of GaN is its bulk's, at the layer's middle in the clean stack, in each functional's own bands, and a crystal's includes spin–orbit coupling. Its distance from this cell's last filled level is our DFT code's, with r²SCAN's for PBEsol. A measurement from the Fermi level is higher by that level's height over the edge. An IAO charge is an atom's charge in our DFT code's intrinsic atomic orbitals, in HSE06, without the hole. Atoms keep their numbers in the clean stack. A depth counts from the plane that divides two layers, which an interface's own atoms can lie on either side of. Interface 1 is the Ga face, (0001), of GaN under Al₂SiO₅. Interface 2 is the N face, (000-1), of GaN under Al₂SiO₅. Added atoms follow the last. A change is an atom's binding energy with the defect, less its own in the clean stack. Places in Å count from the defect's centre, with z across the layers.", "mean_lines_of_the_clean_stack": [{"line": "N 1s", "layer": "GaN", "inner_atoms": 45, "of_which_a_hole_counts_in_the_mean": 1, "shift_eV": "the zero", "N 1s binding energy from the valence edge of GaN, eV": {"HSE06": 395.26, "r²SCAN": 395.72, "PBEsol": 396.19}, "standard_deviation_of_their_initial_state_shifts_in_PBEsol_eV": 0.06, "slope_of_the_layer's_initial_state_shifts_along_z_in_PBEsol_eV_per_nm": 0.02, "part of the line that is screening by the other layers, in the continuum model, eV": 0.04}, {"line": "Si 2p", "layer": "amorphous Al₂SiO₅", "inner_atoms": 5, "of_which_a_hole_counts_in_the_mean": 3, "shift_eV": "the zero", "Si 2p binding energy from the valence edge of GaN, eV": {"HSE06": 100.52, "r²SCAN": 101.07, "PBEsol": 101.12}, "standard_deviation_of_their_initial_state_shifts_in_PBEsol_eV": 0.24, "slope_of_the_layer's_initial_state_shifts_along_z_in_PBEsol_eV_per_nm": 0.09, "part of the line that is screening by the other layers, in the continuum model, eV": -0.11}], "the_same_atoms_in_the_clean_stack": [{"atom": "N134", "place": "1.6 Å into the GaN from interface 1", "bonds_angstrom": {"Ga149": 1.916, "Ga139": 1.935, "Ga119": 1.937, "Ga150": 1.974}, "iao_charge": -0.86, "N 1s shift, eV": {"HSE06": 0.0, "r²SCAN": 0.0, "PBEsol": 0.0}, "parts_of_PBEsol's_shift_eV": {"initial_state": -0.11, "final_state": 0.11}}, {"atom": "N132", "place": "1.6 Å into the GaN from interface 1", "bonds_angstrom": {"Ga146": 1.932, "Ga117": 1.94, "Ga147": 1.942, "Ga150": 1.953}, "iao_charge": -0.86, "N 1s shift, eV": {"HSE06": -0.04, "r²SCAN": -0.04, "PBEsol": -0.04}, "parts_of_PBEsol's_shift_eV": {"initial_state": -0.15, "final_state": 0.11}}], "with_the_defect": [{"charge": "+2", "net_spin_moment_mu_B": 0, "Fermi levels at which our DFT code's HSE06 has it lowest of the charges that stayed at the defect, in eV over the valence edge of GaN where that layer comes nearest, in a gap of 3.21 eV": [0.0, 1.87], "place": "1.4 Å into the GaN from interface 1", "new_bonds_angstrom": {"N132–Si276": 1.7, "N134–Si276": 1.71, "N135–Si276": 1.71}, "atoms_with_a_hole": [{"atom": "Si276", "which": "added", "place": "1.4 Å into the GaN from interface 1", "bonds_angstrom": {"N132": 1.699, "N135": 1.706, "N134": 1.708}, "bond_angles_degrees": [119, 120, 121], "iao_charge": 1.49, "Si 2p shift, eV": {"HSE06": 1.3, "r²SCAN": 1.04, "PBEsol": 1.02}, "parts_of_PBEsol's_shift_eV": {"initial_state": 2.18, "final_state": -1.16}}, {"atom": "N134", "which": "bonded to the added Si", "place": "1.5 Å into the GaN from interface 1", "bonds_angstrom": {"Si276": 1.708, "Ga149": 2.002, "Ga139": 2.037, "Ga119": 2.129}, "iao_charge": -0.91, "N 1s shift, eV": {"HSE06": 1.95, "r²SCAN": 1.89, "PBEsol": 1.74}, "parts_of_PBEsol's_shift_eV": {"initial_state": 1.63, "final_state": 0.11}, "change_eV": {"HSE06": 1.96, "r²SCAN": 1.89, "PBEsol": 1.74}, "parts_of_PBEsol's_change_eV": {"initial_state": 1.74, "final_state": 0.0}}, {"atom": "N132", "which": "bonded to the added Si", "place": "1.5 Å into the GaN from interface 1", "bonds_angstrom": {"Si276": 1.699, "Ga146": 2.023, "Ga147": 2.035, "Ga117": 2.084}, "iao_charge": -0.92, "N 1s shift, eV": {"HSE06": 1.78, "r²SCAN": 1.73, "PBEsol": 1.59}, "parts_of_PBEsol's_shift_eV": {"initial_state": 1.44, "final_state": 0.15}, "change_eV": {"HSE06": 1.83, "r²SCAN": 1.77, "PBEsol": 1.63}, "parts_of_PBEsol's_change_eV": {"initial_state": 1.59, "final_state": 0.04}}], "near_atoms_angstrom": {"Si276": [0.0, 0.0, 0.0], "N132": [-1.62, -0.49, -0.09], "N135": [0.39, 1.66, -0.03], "N134": [1.26, -1.15, -0.04], "N105": [0.02, 0.01, -2.62], "Ga120": [0.46, 1.84, -2.14], "Ga117": [-1.79, -0.52, -2.17], "Ga119": [1.39, -1.29, -2.16], "Ga147": [-3.08, 0.83, 0.46], "Ga149": [0.89, -3.07, 0.43], "Ga146": [-2.17, -2.35, 0.46], "Ga136": [2.18, 2.32, 0.62], "Ga144": [-0.93, 3.1, 0.53], "Ga139": [3.17, -0.73, 0.51], "O175": [-0.71, 0.87, 3.37], "N131": [-0.83, -3.56, -0.21], "N126": [-2.63, 2.6, -0.18]}, "PBEsol's initial-state changes of the near atoms' lines, with no hole, eV": {"N132 1s": 1.59, "N135 1s": 1.45, "N134 1s": 1.74, "N105 1s": 1.19, "Ga120 2p": 1.13, "Ga117 2p": 1.19, "Ga119 2p": 1.27, "Ga147 2p": 0.96, "Ga149 2p": 0.98, "Ga146 2p": 1.0, "Ga136 2p": 0.95, "Ga144 2p": 0.96, "Ga139 2p": 0.9, "O175 1s": 0.93, "N131 1s": 0.75, "N126 1s": 0.74}}, {"charge": "+1", "net_spin_moment_mu_B": 1, "hirshfeld_spins_in_dft's_HSE06": {"Si276": 0.55}, "Fermi levels at which our DFT code's HSE06 has it lowest of the charges that stayed at the defect, in eV over the valence edge of GaN where that layer comes nearest, in a gap of 3.21 eV": [1.87, 2.66], "place": "1.0 Å into the GaN from interface 1", "new_bonds_angstrom": {"N132–Si276": 1.78, "N134–Si276": 1.79, "N135–Si276": 1.79}, "atoms_with_a_hole": [{"atom": "Si276", "which": "added", "place": "1.0 Å into the GaN from interface 1", "bonds_angstrom": {"N132": 1.782, "N134": 1.794, "N135": 1.794}, "bond_angles_degrees": [110, 111, 112], "iao_charge": 1.11}, {"atom": "N134", "which": "bonded to the added Si", "place": "1.5 Å into the GaN from interface 1", "bonds_angstrom": {"Si276": 1.794, "Ga149": 1.979, "Ga139": 2.009, "Ga119": 2.029}, "iao_charge": -0.89, "N 1s shift, eV": {"HSE06": 1.15, "r²SCAN": 1.12, "PBEsol": 1.04}, "parts_of_PBEsol's_shift_eV": {"initial_state": 0.98, "final_state": 0.06}, "change_eV": {"HSE06": 1.15, "r²SCAN": 1.12, "PBEsol": 1.04}, "parts_of_PBEsol's_change_eV": {"initial_state": 1.09, "final_state": -0.05}}, {"atom": "N132", "which": "bonded to the added Si", "place": "1.5 Å into the GaN from interface 1", "bonds_angstrom": {"Si276": 1.782, "Ga146": 1.998, "Ga147": 2.009, "Ga117": 2.011}, "iao_charge": -0.89, "N 1s shift, eV": {"HSE06": 0.98, "r²SCAN": 0.96, "PBEsol": 0.89}, "parts_of_PBEsol's_shift_eV": {"initial_state": 0.81, "final_state": 0.08}, "change_eV": {"HSE06": 1.03, "r²SCAN": 1.0, "PBEsol": 0.94}, "parts_of_PBEsol's_change_eV": {"initial_state": 0.96, "final_state": -0.02}}], "near_atoms_angstrom": {"Si276": [0.0, 0.0, 0.0], "N132": [-1.62, -0.47, -0.57], "N134": [1.27, -1.15, -0.54], "N135": [0.38, 1.68, -0.51], "Ga120": [0.45, 1.8, -2.54], "Ga119": [1.35, -1.23, -2.56], "Ga117": [-1.74, -0.49, -2.58], "Ga149": [0.9, -3.03, -0.04], "Ga147": [-3.05, 0.82, -0.01], "Ga146": [-2.17, -2.31, -0.01], "Ga136": [2.15, 2.33, 0.14], "N105": [0.02, 0.03, -3.17], "O175": [-0.75, 0.93, 2.98], "Ga139": [3.15, -0.72, 0.04], "Ga144": [-0.92, 3.1, 0.06], "O162": [-2.94, 1.27, 1.7], "N131": [-0.84, -3.54, -0.67]}, "PBEsol's initial-state changes of the near atoms' lines, with no hole, eV": {"N132 1s": 0.96, "N134 1s": 1.09, "N135 1s": 0.83, "Ga120 2p": 0.52, "Ga119 2p": 0.63, "Ga117 2p": 0.59, "Ga149 2p": 0.6, "Ga147 2p": 0.58, "Ga146 2p": 0.61, "Ga136 2p": 0.56, "N105 1s": 0.42, "O175 1s": 0.55, "Ga139 2p": 0.55, "Ga144 2p": 0.57, "O162 1s": 0.38, "N131 1s": 0.4}}, {"charge": "0", "net_spin_moment_mu_B": 0, "Fermi levels at which our DFT code's HSE06 has it lowest of the charges that stayed at the defect, in eV over the valence edge of GaN where that layer comes nearest, in a gap of 3.21 eV": [2.66, 3.21], "place": "0.7 Å into the GaN from interface 1", "new_bonds_angstrom": {"N132–Si276": 1.89, "N134–Si276": 1.89, "N135–Si276": 1.91}, "atoms_with_a_hole": [{"atom": "Si276", "which": "added", "place": "0.7 Å into the GaN from interface 1", "bonds_angstrom": {"N134": 1.892, "N132": 1.894, "N135": 1.914}, "bond_angles_degrees": [101, 104, 105], "iao_charge": 0.73, "Si 2p shift, eV": {"HSE06": -2.16, "r²SCAN": -2.24, "PBEsol": -1.94}, "parts_of_PBEsol's_shift_eV": {"initial_state": -0.6, "final_state": -1.34}}, {"atom": "N134", "which": "bonded to the added Si", "place": "1.6 Å into the GaN from interface 1", "bonds_angstrom": {"Si276": 1.892, "Ga149": 1.951, "Ga119": 1.969, "Ga139": 1.977}, "iao_charge": -0.87, "N 1s shift, eV": {"HSE06": 0.2, "r²SCAN": 0.22, "PBEsol": 0.21}, "parts_of_PBEsol's_shift_eV": {"initial_state": 0.22, "final_state": -0.01}, "change_eV": {"HSE06": 0.2, "r²SCAN": 0.22, "PBEsol": 0.21}, "parts_of_PBEsol's_change_eV": {"initial_state": 0.32, "final_state": -0.11}}, {"atom": "N132", "which": "bonded to the added Si", "place": "1.6 Å into the GaN from interface 1", "bonds_angstrom": {"Si276": 1.894, "Ga117": 1.969, "Ga146": 1.969, "Ga147": 1.979}, "iao_charge": -0.87, "N 1s shift, eV": {"HSE06": 0.1, "r²SCAN": 0.12, "PBEsol": 0.12}, "parts_of_PBEsol's_shift_eV": {"initial_state": 0.13, "final_state": -0.01}, "change_eV": {"HSE06": 0.14, "r²SCAN": 0.16, "PBEsol": 0.16}, "parts_of_PBEsol's_change_eV": {"initial_state": 0.27, "final_state": -0.11}}], "near_atoms_angstrom": {"Si276": [0.0, 0.0, 0.0], "N134": [1.27, -1.15, -0.82], "N132": [-1.65, -0.45, -0.82], "N135": [0.36, 1.71, -0.77], "Ga149": [0.87, -2.98, -0.29], "O175": [-0.82, 1.0, 2.85], "Ga136": [2.09, 2.33, -0.11], "Ga146": [-2.19, -2.26, -0.26], "Ga147": [-3.05, 0.83, -0.25], "Ga139": [3.09, -0.71, -0.2], "Ga144": [-0.93, 3.11, -0.2], "Ga119": [1.32, -1.21, -2.78], "Ga120": [0.41, 1.81, -2.75], "Ga117": [-1.75, -0.46, -2.78], "N105": [0.0, 0.05, -3.44], "O162": [-2.97, 1.3, 1.47], "O198": [1.54, -0.19, 3.31]}, "PBEsol's initial-state changes of the near atoms' lines, with no hole, eV": {"N134 1s": 0.32, "N132 1s": 0.27, "N135 1s": 0.09, "Ga149 2p": 0.17, "O175 1s": -0.01, "Ga136 2p": 0.11, "Ga146 2p": 0.17, "Ga147 2p": 0.15, "Ga139 2p": 0.15, "Ga144 2p": 0.13, "Ga119 2p": 0.1, "Ga120 2p": 0.0, "Ga117 2p": 0.09, "N105 1s": -0.06, "O162 1s": 0.02, "O198 1s": 0.0}}], "agreement_of_the_functionals_on_the_changes": {"margin": 0.1, "all methods": {"on_each_atom's_sign": {"agree": 6, "disagree": 0}, "on_each_pair's_order": {"agree": 13, "disagree": 0, "too_close_to_tell": 2}}, "r²SCAN against HSE06": {"on_each_atom's_sign": {"agree": 6, "disagree": 0}, "on_each_pair's_order": {"agree": 14, "disagree": 0, "too_close_to_tell": 1}, "mean_difference": -0.025, "mean_absolute_difference_as_percent_of_the_mean_size": 3.6, "mean_absolute_difference_in_changes_between_atoms_as_percent_of_their_mean_size": 4.9}, "PBEsol against HSE06": {"on_each_atom's_sign": {"agree": 6, "disagree": 0}, "on_each_pair's_order": {"agree": 13, "disagree": 0, "too_close_to_tell": 2}, "mean_difference": -0.0983, "mean_absolute_difference_as_percent_of_the_mean_size": 10.3, "mean_absolute_difference_in_changes_between_atoms_as_percent_of_their_mean_size": 13.1}}, "median minutes for one hole on 32 CPUs, with each functional starting from the last one's orbitals": {"PBEsol": 6.5, "r²SCAN": 6.3, "HSE06": 48.7}, "run_times": ["single points of the ground state in VASP, in PBEsol, then r²SCAN, then HSE06, 4 runs (274 to 275 atoms): 3,941 to 8,675 s each on 32 vCPUs (AMD EPYC, Intel Xeon).", "single points with a core hole in VASP, in PBEsol, then r²SCAN, then HSE06, 14 runs (274 to 275 atoms): 2,639 to 9,590 s each on 32 vCPUs (AMD EPYC, Intel Xeon).", "single points with a core hole in VASP, in PBEsol, then r²SCAN, 2 runs (274 atoms): 788 to 1,671 s each on 32 vCPUs (AMD EPYC)."]}